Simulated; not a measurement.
{"formula": "LaY4Mg", "space_group": "P4/mmm", "property": "altermagnetism and spin splitting", "method": {"name": "r²SCAN", "program": "dft", "known_error": "Its classing of a given order agreed with a second analysis for all 137 antiferromagnets in our tests, so it is as sure as the calculated order and structure."}, "notes": ["The remaining notes are on the crystal's structure and ground state.", "r²SCAN can give a metal moments that are too large, or that the real one lacks, and can choose the wrong order."], "values": {"is_altermagnet": false, "largest_spin_moment_within_a_sphere_μB": 0.3}, "structure": {"cell": {"a": 3.77, "c": 13.674}, "sites": [["La", "1a", 0, 0, 0], ["Y", "2g", 0, 0, 0.3558], ["Y", "2h", 0.5, 0.5, 0.1816], ["Mg", "1d", 0.5, 0.5, 0.5]], "relaxed_in": "r²SCAN", "starting_structure": "a calculated one from the Alexandria database"}, "ground_state": {"method": "r²SCAN", "program": "dft", "energy_above_hull_meV_per_atom": 24, "magnetic_order": "antiferromagnetic"}, "notes_on_the_results": {"notes": ["In the calculated order, spins are parallel out to 3.77 Å, and opposed in all of the Y1–Y1 pairs at 3.94 Å and in none at 5.33 Å. An element's sites are numbered as they come in the structure. The real crystal's pattern can be another.", "It isn't an altermagnet, since an inversion takes one spin's atoms to the other's, which makes the two spins' bands the same at every k-point. None of the orders that were searched is one."]}}